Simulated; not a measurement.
{"formula": "K4CoIr3S8", "space_group": "R-3m", "property": "Bader charges", "method": {"name": "r²SCAN, with Bader's analysis of the density", "program": "our DFT code", "known_error": "In our tests on over 100 crystals, our DFT code's and VASP's mean charges of an element differed by 0.01 e in the median, and by about 0.3 e at most, in perchlorates, where our DFT code's match a calculation with all the electrons."}, "notes": ["Sites are numbered by element in the order of the structure's list, and are given only where an element's atoms differ by 0.05 e or more.", "A Bader charge is not an oxidation state: in a salt it's usually smaller, and in an alloy it also counts how the atoms share the space.", "Our own script averages the atoms' charges, and gives any maximum of the density on a bond between two like atoms of a non-metal or metalloid to those atoms.", "The values leave out spin–orbit coupling."], "values": {"mean_charges_e": {"K": 0.79, "Co": 0.82, "Ir": 0.56, "S": -0.71}, "charges_of_unlike_sites_e": {"S1": -0.67, "S2": -0.72}, "mean_basin_volumes_Å3": {"K": 19.5, "Co": 10.3, "Ir": 16.9, "S": 21.9}}, "structure": {"cell": {"a": 7.318, "c": 20.3}, "sites": [["K", "3a", 0, 0, 0], ["K", "9e", 0.5, 0, 0], ["Co", "3b", 0, 0, 0.5], ["Ir", "9d", 0.5, 0, 0.5], ["S", "6c", 0, 0, 0.2224], ["S", "18h", 0.1629, 0.8371, 0.5552]], "relaxed_in": "r²SCAN", "starting_structure": "a calculated one from the Alexandria database"}, "ground_state": {"method": "r²SCAN", "program": "our DFT code", "energy_above_hull_meV_per_atom": 23, "magnetic_order": "none"}, "notes_on_the_results": {"notes": ["The remaining notes are on the crystal's structure and ground state.", "At its size, the gap in r²SCAN is typically 20 to 40% too narrow, by our tests, and can be under half the real one."]}, "run_times": {"this_property": ["Our DFT code, r²SCAN single point with Bader charges (16 atoms, 5×5×5 k-mesh): 28 s on 4 vCPUs (Intel Xeon)."]}}